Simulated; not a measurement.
{"formula": "Na3Sc2SbTe6", "space_group": "C2/m", "property": "orbital make-up of the electronic states", "method": {"name": "r²SCAN+rVV10, with Löwdin's projections of the states", "program": "our DFT code", "known_error": "In our tests on 61 crystals, our DFT code and VASP agreed within 0.05 eV on a centre and 1 point on a share nine times in ten, but another choice of orbitals often changes a share by 10 to 60% of itself, and typically moves a centre by 0.1 eV, or by 0.3 for an early metal's d and 0.7 for a metal's p."}, "notes": ["Our DFT code projects the states on free atoms' orbitals, made orthogonal by Löwdin's method, and our own script averages over energy, so counts and shares are approximate.", "A shell's centre is the mean energy of the middle 80% of its filled states, over all its element's atoms, and its marks are the means around their 10% and 90% points. Its count includes its share of the bonds, so a formally empty shell has one too.", "Energies are from the valence-band top, and states are counted down to −17 eV. A shell may have gaps between its marks, so its centre is a mean and needn't be a level. Weight in a distant band can pull a mark far out, and the centre too.", "The shares of the highest filled and the lowest empty state are means over any states that are degenerate with them. Those within 0.3 eV can differ, since a flatter band nearby can outweigh that state.", "The rest of the states lies in shells that aren't named, such as most elements' outer s, or in no orbital, as between the atoms. Most metals' empty p shells aren't projected on, so their neighbours' counts and shares take in part of that weight.", "The d shell of Sc is wide enough to take in part of the neighbours' states, so its weight in the filled states can be too high.", "These states are calculated without spin–orbit coupling, which would split Sb 5p and Te 5p.", "The remaining notes are on the crystal's structure and ground state.", "The gap in r²SCAN+rVV10 is typically 20 to 30% too narrow, by our tests."], "values": {"filled_shells": {"Sc 3d": {"electrons_per_atom": 1.6, "centre_eV": -1.99, "lower_mark_eV": null, "upper_mark_eV": -0.8}, "Sb 5s": {"electrons_per_atom": 1.9, "centre_eV": -8.42, "lower_mark_eV": -11.8, "upper_mark_eV": -0.8}, "Sb 5p": {"electrons_per_atom": 2.6, "centre_eV": null, "lower_mark_eV": null, "upper_mark_eV": -1.9}, "Te 5s": {"electrons_per_atom": 1.8, "centre_eV": -10.56, "lower_mark_eV": -11.4, "upper_mark_eV": -8.8}, "Te 5p": {"electrons_per_atom": 4.8, "centre_eV": -2.02, "lower_mark_eV": -3.8, "upper_mark_eV": -0.7}}, "shares_within_0.3_eV_of_the_valence_band_top_percent": {"Te 5p": 76, "Sb 5s": 11, "Sc 3d": 9, "Sb 5p": 1, "the rest": 3}, "shares_within_0.3_eV_of_the_conduction_band_bottom_percent": {"Sc 3d": 78, "Sb 5p": 7, "Te 5p": 6, "Te 5s": 1, "the rest": 8}, "shares_of_the_highest_filled_state_percent": {"Te 5p": 75, "Sb 5s": 12, "Sc 3d": 10, "the rest": 2}, "shares_of_the_lowest_empty_state_percent": {"Sc 3d": 78, "Te 5p": 6, "Te 5s": 1, "the rest": 15}}, "structure": {"cell": {"a": 7.419, "b": 12.868, "c": 7.793, "beta": 108.57}, "sites": [["Na", "2a", 0, 0, 0], ["Na", "4g", 0, 0.3395, 0], ["Sc", "4h", 0, 0.1675, 0.5], ["Sb", "2d", 0, 0.5, 0.5], ["Te", "4i", 0.2317, 0, 0.7236], ["Te", "8j", 0.2465, 0.3289, 0.7255]], "relaxed_in": "r²SCAN+rVV10", "starting_structure": "a calculated one from the Alexandria database"}, "ground_state": {"method": "r²SCAN+rVV10", "program": "our DFT code", "energy_above_hull_meV_per_atom": 2, "magnetic_order": "none"}, "notes_on_the_results": {"notes": ["Part of Sb 5p lies far down, among the s bands, which pull its lower mark down to −9.7 eV, and can pull its centre too, which comes out at −4.00 eV, so neither is given as a value.", "Part of Sc 3d lies far down, among the s bands, which pull its lower mark down to −6.7 eV, so that isn't given as a value."]}, "run_times": {"this_property": ["Our DFT code, r²SCAN+rVV10 single point with density of states (12 atoms, 4×4×4 k-mesh, 648-point k-mesh for the density of states): 57 s on 16 vCPUs (Intel Xeon)."]}}